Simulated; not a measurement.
{"formula": "Y8IrCu2", "space_group": "C2/m", "property": "Mössbauer parameters", "of": {"nucleus": "193Ir"}, "method": {"name": "r²SCAN", "program": "dft", "known_error": "These runs use the DFT code's usual PAW data, as the ground state did."}, "notes": ["The hyperfine field rests on the calculated magnetic order, leaves out its orbital and dipolar parts, which can be as large, and isn't given as a value. It has hardly been tested at this nucleus, and may be several times off.", "Spin–orbit coupling is left out, which can move the gradients at and beside Ir. In our tests it moved some heavy elements' by next to nothing, and Bi's in Bi₂Se₃ by over half.", "The gradients are those of the magnetic state, whose order, uneven filling of the orbitals or slight distortion can give a site a gradient or an asymmetry that the structure's symmetry forbids."], "caution": "The crystal's structure or ground state is in some doubt; see the notes after the results.", "structure": {"cell": {"a": 17.379, "b": 5.116, "c": 6.68, "beta": 106.75}, "sites": [["Y", "4i", 0.0892, 0, 0.4373], ["Y", "4i", 0.1674, 0, 0.9771], ["Y", "4i", 0.3008, 0, 0.6718], ["Y", "4i", 0.4655, 0, 0.2036], ["Ir", "2a", 0, 0, 0], ["Cu", "4i", 0.3148, 0, 0.2749]], "relaxed_in": "r²SCAN", "starting_structure": "a guess, made by putting other elements into a known structure and scaling its cell"}, "values": {"sites": {"Ir": {"isomer_shift_mm_per_s": 2.14, "quadrupole_splitting_mm_per_s": 1.78, "Vzz_1e21_V_per_m2": 11.1, "asymmetry": 0.49, "Vzz_axis": "towards a neighbouring Y", "contact_hyperfine_field_T": null}}}, "ground_state": {"method": "r²SCAN", "program": "dft", "energy_above_hull_meV_per_atom": 35, "magnetic_order": "ferromagnetic", "kind_of_order_is_decided_in_this_method": false}, "notes_on_the_results": {"notes": ["The parameters are for atoms at rest. Velocities are for the γ ray of 73 keV. The splitting has the sign of eQVzz, for the ground level's tabulated quadrupole moment Q of +751 mb (Stone, IAEA, INDC(NDS)-0833, 2021).", "At Ir the calculation gives a contact hyperfine field of +12.2 T, counted as positive along the crystal's net spin moment.", "By Löwdin's projections in the DFT code, Ir's d orbitals hold 8.08 electrons, and dxy + dx²−y² − (dxz + dyz)/2 − dz² is +0.04, with z along the axis of Vzz. These counts move charge from anions to cations, so they compare only between sites with like neighbours, and to about 0.03 electron. A positive imbalance makes Vzz more positive, but uneven p orbitals, which aren't counted, often outweigh it.", "The isomer shift is against Ir metal, from the density at the nucleus by a straight line that is fitted to the measured shifts of 7 sites. So few sites make the known error itself unsure, and five of them are complex ions, which we calculated in salts of our own choice.", "The remaining notes are on the crystal's structure and ground state.", "The magnetic order is undecided, since a rougher run with opposed spins, which are slight within the atomic spheres, ended near or below parallel spins and wasn't followed up. DFT often gives a metal weak moments that the real one lacks, so this one's may not be real."]}, "run_times": {"this_property": ["r²SCAN single point with electric field gradients (11 atoms, 768 k-points, spin-polarised): 2.7 min on 16 vCPUs (Intel Xeon).", "r²SCAN single point with electric field gradients on a coarser k-mesh as a check (11 atoms, 320 k-points, spin-polarised): 79 s on 16 vCPUs (Intel Xeon).", "r²SCAN single point (11 atoms, 320 k-points, spin-polarised): 39 s on 16 vCPUs (AMD EPYC).", "Together these used 74 vCPU-minutes."]}}